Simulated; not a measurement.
{"formula": "Ag8SnSe6", "space_group": "Pmn2_1", "property": "relaxed structure and ground state", "method": {"name": "BLYP", "program": "dft", "in_general": "The crystal is relaxed with density functional theory in a plane-wave PAW code, using BLYP, a GGA functional, with spin. DFT starts from a learned potential's guess (PET-MAD or PET-OMat) where that lies near the starting structure, and from the starting structure too where the guess goes far. A few collinear magnetic orders are tried wherever a moment survives, and the relaxation keeps the starting symmetry unless such an order lowers it. All this is at 0 K, for perfectly ordered crystals, without zero-point energy, spin–orbit coupling, a Hubbard U or long-range dispersion forces."}, "values": {"volume_Å3_per_atom": 26.98, "density_g_per_cm3": 5.97, "formation_energy_eV_per_atom": -0.18, "band_gap_eV": 0.0, "magnetic_order": "none"}, "structure": {"cell": {"a": 8.135, "b": 8.249, "c": 12.064}, "sites": [["Ag", "2a", 0, 0.1041, 0], ["Ag", "2a", 0, 0.1702, 0.4263], ["Ag", "4b", 0.2438, 0.6516, 0.0795], ["Ag", "4b", 0.2265, 0.5995, 0.833], ["Ag", "4b", 0.1906, -0.0216, 0.2253], ["Sn", "2a", 0, 0.7493, 0.4963], ["Se", "2a", 0, 0.2575, 0.2213], ["Se", "2a", 0, 0.5167, 0.6458], ["Se", "2a", 0, 0.7747, 0.9728], ["Se", "2a", 0, 1.0143, 0.6145], ["Se", "4b", 0.2401, 0.2628, 0.8729]], "relaxed_in": "BLYP", "starting_structure": "a measured one from the Crystallography Open Database", "before_relaxation": {"space_group": "Pmn2_1", "cell": {"a": 7.917, "b": 7.822, "c": 11.045}, "sites": [["Ag", "2a", 0, 0.1106, 0], ["Ag", "2a", 0, 0.2229, 0.4368], ["Ag", "4b", 0.1839, 0.6562, 0.1106], ["Ag", "4b", 0.2044, 0.6023, 0.8099], ["Ag", "4b", 0.2058, 0.0287, 0.2284], ["Sn", "2a", 0, 0.7501, 0.4726], ["Se", "2a", 0, 0.303, 0.1999], ["Se", "2a", 0, 0.497, 0.6628], ["Se", "2a", 0, 0.784, 0.9569], ["Se", "2a", 0, 0.992, 0.6109], ["Se", "4b", 0.2387, 0.2485, 0.8506]]}}, "measured": ["The calculation began from the structure of COD 1509989 (Gulay et al., Journal of Alloys and Compounds, 2002, doi:10.1016/S0925-8388(01)01970-3)."], "notes_on_the_results": {"notes": ["Relaxed Ag₈SnSe₆: space group Pmn2_1, 30 atoms in the primitive cell, 26.98 Å³ per atom, 5.97 g/cm³", "Neighbours: Ag1 has 4 Se (1 at 2.74, 2 at 2.81 and 1 at 2.95 Å) and 2 Ag at 3.30 Å [AgSe₄, with angles of 88, 107, 113 and 122°]. Ag2 has 2 Se at 2.58 and 2.61 Å (167° apart) and 6 Ag (2 at 3.13, 2 at 3.15 and 2 at 3.28 Å). Ag3 has 3 Se (1 at 2.57, 1 at 2.63 and 1 at 3.48 Å, the nearest two 166° apart) and 3 Ag (1 at 3.01, 1 at 3.15 and 1 at 3.25 Å) [1 more Se at 3.61 Å]. Ag4 has 4 Se at 2.82 to 2.99 Å and 2 Ag at 3.01 and 3.13 Å [AgSe₄, with angles of 86 to 125°]. Ag5 has 3 Se (1 at 2.73, 1 at 2.78 and 1 at 2.85 Å) and 4 Ag at 3.10 to 3.30 Å. Sn has 4 Se (2 at 2.59, 1 at 2.61 and 1 at 2.63 Å) [SnSe₄ tetrahedron, angles 104 to 111°]. Se1 has 6 Ag at 2.58 to 2.95 Å. Se2 has 4 Ag (2 at 2.63 and 2 at 2.99 Å) and 1 Sn at 2.63 Å. Se3 has 5 Ag (2 at 2.57, 1 at 2.74 and 2 at 2.89 Å). Se4 has 5 Ag (1 at 2.61, 2 at 2.85 and 2 at 3.48 Å) and 1 Sn at 2.61 Å. Se5 has 1 Sn at 2.59 Å and 3 Ag (1 at 2.73, 1 at 2.81 and 1 at 2.82 Å). The shortest Ag–Sn distance is 3.57 Å.", "DFT ends in this structure both from the starting structure and from a learned potential's guess.", "Formation energy: −0.180 eV per atom, from fcc Ag (space group Fm-3m), grey Sn (space group Fd-3m) and trigonal Se (space group P3_121).", "Magnetism: no moments. No lower state came from starting with parallel spins.", "Band gap (BLYP): none, or under 0.05 eV, as the valence and conduction bands touch or nearly do. They are at most 0.03 eV apart, and the search goes no further. The density of states at the Fermi level, averaged over about 0.1 eV, is under 0.02 per eV per atom."]}, "run_times": {"this_calculation": ["The learned potential PET-MAD, first guess at the structure, which DFT may not use (30 atoms): 13 s on 4 vCPUs (AMD EPYC).", "BLYP single point, 3 runs (30 atoms): from 49 s (36 k-points, light settings) to 84 s (3×3×3 k-mesh, spin-polarised) on 4 vCPUs (AMD EPYC), summing to 3.6 min.", "BLYP single point, 3 runs (30 atoms): from 22 s (36 k-points, spin-polarised, light settings) to 50 s (120 k-points) on 16 vCPUs, summing to 99 s.", "BLYP relaxation, 4 runs (30 atoms): from 14 s (24 k-points, 2 steps) to 2.5 min (72 k-points, 9 steps) on 16 vCPUs, summing to 4.2 min.", "BLYP single point with band energies, 3 runs (30 atoms, 72 k-points): from 32 s (bands at 8 k-points) to 83 s (bands at 90 k-points) on 16 vCPUs, summing to 2.5 min.", "Together these used 2.5 vCPU-hours."]}}